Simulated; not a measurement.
{"formula": "Ba(SCN)2", "space_group": "C2/c", "property": "Bader charges", "method": {"name": "r²SCAN, with Bader's analysis of the density", "program": "our DFT code", "known_error": "In our tests on over 100 crystals, our DFT code's and VASP's mean charges of an element differed by 0.01 e in the median, and by about 0.3 e at most, in perchlorates, where our DFT code's match a calculation with all the electrons."}, "notes": ["A Bader charge is not an oxidation state: in a salt it's usually smaller, and in an alloy it also counts how the atoms share the space.", "Our own script averages the atoms' charges, and gives any maximum of the density on a bond between two like atoms of a non-metal or metalloid to those atoms.", "The remaining notes are on the crystal's structure and ground state.", "The gap in r²SCAN is typically 20 to 30% too narrow, by our tests."], "values": {"mean_charges_e": {"Ba": 1.63, "C": 0.54, "N": -1.47, "S": 0.11}, "mean_basin_volumes_Å3": {"Ba": 26.4, "C": 11.1, "N": 20.5, "S": 31.7}}, "structure": {"cell": {"a": 10.443, "b": 6.86, "c": 8.541, "beta": 89.56}, "sites": [["Ba", "4e", 0, 0.1036, 0.25], ["C", "8f", 0.1204, 0.356, 0.6073], ["N", "8f", 0.0626, 0.2223, 0.5578], ["S", "8f", 0.2011, 0.4617, 0.1777]], "relaxed_in": "r²SCAN", "starting_structure": "a calculated one from the Materials Project"}, "ground_state": {"method": "r²SCAN", "program": "our DFT code", "energy_above_hull_meV_per_atom": 135, "magnetic_order": "none"}, "run_times": {"this_property": ["Our DFT code, r²SCAN single point with Bader charges (14 atoms, 144 k-points): 8 s on 16 vCPUs (AMD EPYC)."]}}